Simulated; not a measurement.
{"formula": "MgInGaS4", "space_group": "I-4", "property": "lattice thermal conductivity", "of": {"temperature_K": 600}, "method": {"name": "the phonons' Boltzmann equation with three-phonon, four-phonon and isotope scattering, and wave-like tunnelling between branches, on forces from r²SCAN", "program": "The DFT code, phono3py 4.13 and FourPhonon 1.3, with our own scripts for the force constants", "known_error": "In our test of r²SCAN near 300 K on 44 crystals that are bonded in three dimensions, it lay typically 13% above single crystals' measured values and 50% above polycrystals', and one in ten was off by a factor of 2."}, "notes": ["In and Ga are ordered here on sites with like surroundings, over which a real sample may mix them at random. The conductivity is the ordered model's. Scattering by disorder is left out, so the disordered alloy's may be several times lower, above all where it mixes unlike masses.", "The conductivity is a mean over directions, for the perfect lattice as it is at 0 K, whether or not that survives to this temperature.", "The force constants were fitted to the forces in 206 randomly displaced supercells, with Born charges found by perturbation theory with r²SCAN.", "The strongest bonds set the cubic forces' share, which says little of a loosely held atom.", "The carriers' medians are weighted by the heat that each mode carries, and that of the free path needn't be the product of the other two. These medians follow whichever modes still carry the heat, so more scattering can raise them.", "Branches are counted from the lowest at each wavevector.", "The phonons' mesh has 1,210 wavevectors, and a listed mode's share of the heat is that of all its equivalent wavevectors together. The modes nearest Γ also stand for the longer waves that the mesh misses, so their shares, and those of the lowest frequencies, depend on the mesh.", "Tunnelling between branches is in the conductivity, and is left out of the shares of the heat and of the medians.", "Wavevectors q are in the reciprocal axes of the conventional cell.", "The remaining notes are on the crystal's structure and ground state.", "The gap in r²SCAN is typically 20 to 30% too narrow, by our tests."], "structure": {"cell": {"a": 5.486, "c": 10.979}, "sites": [["Mg", "2a", 0, 0, 0], ["In", "2c", 0, 0.5, 0.25], ["Ga", "2b", 0, 0, 0.5], ["S", "8g", 0.2222, 0.251, 0.6242]], "relaxed_in": "r²SCAN", "starting_structure": "a calculated one, made by putting other elements into a structure from the Materials Project or the Crystallography Open Database and relaxing it with the learned potential PET-OMat"}, "values": {"conductivity_W_per_m_K": 3.7, "conductivity_by_axis_W_per_m_K": {"a": 3.5, "b": 3.5, "c": 4.1}, "isotopically_pure_conductivity_W_per_m_K": 3.7, "conductivity_in_100_nm_grains_W_per_m_K": 2.4, "conductivity_by_axis_within_one_100_nm_grain_W_per_m_K": {"a": 2.3, "b": 2.3, "c": 2.6}, "frequency_below_which_heat_is_carried_in_100_nm_grains_cm-1": {"50%": 51, "90%": 107}, "percent_of_heat_by_the_lowest_three_branches_in_100_nm_grains": 76, "lattice_thermal_diffusivity_mm2_per_s": 2.2, "isochoric_heat_capacity_MJ_per_m3_K": 1.7, "heat_carriers": {"median_free_path_nm": 43, "median_speed_km_per_s": 2.3, "median_lifetime_ps": 15, "percent_of_heat_capacity_that_carries_half_the_heat": 0.97}, "frequency_below_which_heat_is_carried_cm-1": {"50%": 41, "90%": 98}, "percent_of_heat_by_frequency_cm-1": {"0 to 20": 13, "20 to 40": 35, "40 to 60": 27, "60 to 80": 8, "80 to 100": 8, "100 to 120": 5, "over 120": 4}, "percent_of_heat_by_branch": {"1": 31, "2": 28, "3": 25, "4": 6, "5": 5, "6": 2, "7 to 21": 3}, "modes_that_carry_the_most_heat": [{"branch": 2, "at": "q = (1/11, 0, 0)", "equivalent_wavevectors": 4, "frequency_cm-1": 16, "speed_km_per_s": 2.8, "lifetime_ps": 120, "percent_of_heat": 3.8}, {"branch": 3, "at": "q = (1/11, 0, 0)", "equivalent_wavevectors": 4, "frequency_cm-1": 21, "speed_km_per_s": 3.8, "lifetime_ps": 63, "percent_of_heat": 3.7}, {"branch": 3, "at": "q = (1/11, 0, 1/5)", "equivalent_wavevectors": 8, "frequency_cm-1": 36, "speed_km_per_s": 4.2, "lifetime_ps": 27, "percent_of_heat": 3.6}, {"branch": 1, "at": "q = (1/11, 0, 0)", "equivalent_wavevectors": 4, "frequency_cm-1": 15, "speed_km_per_s": 3.0, "lifetime_ps": 90, "percent_of_heat": 3.2}, {"branch": 3, "at": "q = (0, 0, 1/5)", "equivalent_wavevectors": 2, "frequency_cm-1": 25, "speed_km_per_s": 4.0, "lifetime_ps": 74, "percent_of_heat": 2.8}, {"branch": 2, "at": "q = (1/11, 0, 1/5)", "equivalent_wavevectors": 8, "frequency_cm-1": 26, "speed_km_per_s": 3.0, "lifetime_ps": 33, "percent_of_heat": 2.1}, {"branch": 1, "at": "q = (1/11, 0, 1/5)", "equivalent_wavevectors": 8, "frequency_cm-1": 16, "speed_km_per_s": 2.0, "lifetime_ps": 71, "percent_of_heat": 2.1}, {"branch": 2, "at": "q = (1/11, 1/11, 1/5)", "equivalent_wavevectors": 8, "frequency_cm-1": 23, "speed_km_per_s": 2.3, "lifetime_ps": 51, "percent_of_heat": 1.8}], "heat_capacity_weighted_anharmonic_linewidth_percent_of_frequency": 2.2, "cubic_forces_at_classical_thermal_displacements_percent_of_harmonic": 27, "four_phonon_percent_of_heat_carrying_phonons_scattering": 14, "tunnelling_percent_of_conductivity": 4}, "ground_state": {"method": "r²SCAN", "program": "dft", "energy_above_hull_meV_per_atom": 28, "magnetic_order": "none"}, "notes_on_the_results": {"notes": ["The conductivity would be 17% higher without four-phonon scattering, and unchanged in the relaxation-time approximation.", "Our own correction for the longest sound waves, which phono3py's mesh samples poorly, gives 13% of the conductivity.", "The grains' walls are taken to scatter every phonon. The conductivity in grains includes 0.13 W/(m K) of tunnelling, which was calculated again with the walls' scattering added to the modes' widths. The values by axis within one grain include tunnelling.", "Tunnelling isn't calculated again for the mean values without four-phonon scattering and with one isotope of each element, but is held at 0.13 W/(m K).", "By the fitted force constants, the lowest optical mode at Γ is 101 cm⁻¹, moving the atoms mostly perpendicular to c, with 39% of its kinetic energy on In, 28% on S, 22% on Ga and 11% on Mg; and the lowest mode of the waves that double the cell, at q = (1/2, 0, 1/2), is 48 cm⁻¹, with 49% of its kinetic energy on In, 29% on S and 16% on Ga. A mode can be low because its atoms are heavy, so these shares needn't show which atom is held most loosely.", "A separate calculation of its harmonic spectrum, by frozen waves, found no imaginary mode at its own wavevectors."]}, "run_times": {"this_property": ["Drawing of randomly displaced supercells: 1 s on 4 vCPUs (AMD EPYC).", "r²SCAN single point, 54 runs: from 6 s (35 atoms, 12 k-points) to 19 s (35 atoms, 24 k-points) on 16 vCPUs (AMD EPYC), summing to 9.0 min.", "r²SCAN single point, 156 runs: from 9 s (21 atoms, 9 k-points) to 28 s (35 atoms, 9 k-points) on 4 vCPUs (AMD EPYC), summing to 47 min.", "r²SCAN DFPT permittivity and Born charges with their ground state (7 atoms, 5×5×5 k-mesh, further k-points of its own for the field's response): 11 s on 16 vCPUs (AMD EPYC).", "phono3py and FourPhonon, phonon Boltzmann transport with three-phonon scattering and randomly sampled four-phonon processes, after a fit of force constants to given forces (7 atoms, 1,210 three-phonon q-points): 4.1 min on 16 vCPUs (AMD EPYC).", "Together these used 6.6 vCPU-hours."]}}